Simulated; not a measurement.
{"formula": "C12H18N4O6", "space_group": "P2_1/c", "property": "Bader charges", "method": {"name": "r²SCAN+rVV10, with Bader's analysis of the density", "program": "our DFT code", "known_error": "In our tests on over 100 crystals, our DFT code's and VASP's mean charges of an element differed by 0.01 e in the median, and by about 0.3 e at most, in perchlorates, where our DFT code's match a calculation with all the electrons."}, "notes": ["Sites are numbered by element in the order of the structure's list, and are given only where an element's atoms differ by 0.05 e or more.", "A Bader charge is not an oxidation state: in a salt it's usually smaller, and in an alloy it also counts how the atoms share the space.", "Our own script averages the atoms' charges, and gives any maximum of the density on a bond between two like atoms of a non-metal or metalloid to those atoms.", "The remaining notes are on the crystal's structure and ground state.", "In a crystal of molecules, the gap in r²SCAN+rVV10 was typically 35 to 45% narrower than by G₀W₀ in our tests."], "values": {"mean_charges_e": {"C": 0.57, "H": 0.12, "O": -1.05, "N": -0.69}, "charges_of_unlike_sites_e": {"C1": -0.03, "C2": 0.7, "C3": 0.66, "C4": 1.71, "C5": -0.01, "C6": 0.39, "H1": 0.08, "H2": 0.05, "H3": 0.06, "H4": 0.04, "H5": 0.02, "H6": 0.64, "H7": 0.04, "H8": 0.07, "H9": 0.08, "O1": -1.15, "O2": -0.77, "O3": -1.23, "N1": -0.81, "N2": -0.57}, "mean_basin_volumes_Å3": {"C": 8.1, "H": 5.9, "O": 15.4, "N": 14.2}}, "structure": {"cell": {"a": 10.301, "b": 8.44, "c": 8.333, "beta": 96.84}, "sites": [["C", "4e", -0.002, 0.2169, 0.3907], ["C", "4e", 0.0828, 0.6366, 0.6229], ["C", "4e", 0.206, 0.6373, 0.7278], ["C", "4e", 0.3011, 0.9953, 0.2121], ["C", "4e", 0.311, 0.1237, 0.736], ["C", "4e", 0.3857, 0.2595, 0.8202], ["H", "4e", 0.031, 0.1878, 0.2743], ["H", "4e", 0.0621, 0.6171, 0.0786], ["H", "4e", 0.082, 0.2313, 0.4811], ["H", "4e", 0.2307, 0.0864, 0.8017], ["H", "4e", 0.2728, 0.1549, 0.6125], ["H", "4e", 0.3607, 0.6615, 0.4799], ["H", "4e", 0.3769, 0.0231, 0.7307], ["H", "4e", 0.416, 0.2334, 0.9468], ["H", "4e", 0.4698, 0.2054, 0.2607], ["O", "4e", 0.2985, 0.1035, 0.3244], ["O", "4e", 0.353, 0.741, 0.9128], ["O", "4e", 0.3743, 0.5049, 0.6069], ["N", "4e", 0.0578, 0.5021, 0.5495], ["N", "4e", 0.2333, 0.7555, 0.8236]], "relaxed_in": "r²SCAN+rVV10", "starting_structure": "a measured one from the Crystallography Open Database"}, "ground_state": {"method": "r²SCAN+rVV10", "program": "our DFT code", "energy_above_hull_meV_per_atom": 326, "magnetic_order": "none"}, "notes_on_the_results": {"notes": ["The remaining notes are on the crystal's structure and ground state.", "Its volume ends 9% smaller than in the measured structure from which it began. The calculation leaves out thermal and zero-point expansion."]}, "run_times": {"this_property": ["Our DFT code, r²SCAN+rVV10 single point with Bader charges (80 atoms, 60 k-points): 48 s on 16 vCPUs (Intel Xeon)."]}}